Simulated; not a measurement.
{"formula": "AgInO2", "space_group": "R-3m", "property": "an insulator's quasiparticle gap, as photoemission measures it", "method": {"name": "G₀W₀, starting from the crystal as relaxed in r²SCAN", "program": "dft", "settings": {"start": "r²SCAN"}, "as_run": ["G₀W₀ from r²SCAN, by the DFT code, on the structure that r²SCAN relaxed in the DFT code, with the screening's full dependence on frequency and without spin–orbit coupling or phonons."], "by_quantity": ["band gap, least direct gap: G₀W₀ from r²SCAN"], "in_general": "One step of many-body perturbation theory corrects a starting functional's band edges for screened exchange and correlation. Excitons, phonons and spin–orbit coupling, which usually lower absorption edges, are left out. Started from r²SCAN it averaged 0.1 eV above 24 simple solids' measured gaps, and started from HSE06 0.3, scattering by 0.2. Those tests extrapolated the basis, where this calculation takes the DFT code's correction for it, and their errors needn't hold where compact d or f levels form a band edge. The DFT code calculates the quasiparticle levels. Our own scripts extrapolate them in k-points, apply the DFT code's correction for the incomplete basis, interpolate the corrections onto the crystal's denser bands, and for heavy atoms may estimate spin–orbit coupling from its effect in r²SCAN."}, "notes": ["G₀W₀ from r²SCAN, by the DFT code, on the structure that r²SCAN relaxed in the DFT code, with the screening's full dependence on frequency and without spin–orbit coupling or phonons."], "caution": "Some of these results are doubtful; see the notes after them.", "structure": {"cell": {"a": 3.284, "c": 18.951}, "sites": [["Ag", "3a", 0, 0, 0], ["In", "3b", 0, 0, 0.5], ["O", "6c", 0, 0, 0.11]], "relaxed_in": "r²SCAN", "starting_structure": "a measured one from the Crystallography Open Database"}, "values": {"band_gap_by_G₀W₀_from_r²SCAN_in_eV": 1.99, "least_direct_gap_by_G₀W₀_from_r²SCAN_in_eV": 2.75, "excess_of_the_least_direct_gap_over_the_band_gap_by_G₀W₀_from_r²SCAN_in_eV": 0.76}, "notes_on_the_results": {"notes": ["Band gap by G₀W₀: 1.99 eV, indirect, from a point near k = (0.21, 0.4, 1) to Γ. The least direct gap is 2.75 eV, at Γ. Here k is in the reciprocal axes of the conventional cell.", "In r²SCAN, G₀W₀'s two edge states lie 0.73 eV apart. With bare exact exchange in place of r²SCAN's exchange and correlation they would lie 8.3 eV apart, so screening takes back 6.3 eV. The quasiparticles' weights Z are 0.76 at the top and 0.81 at the bottom.", "Convergence: 400 k-points, with the screening and the empty bands cut off at 100 eV, give an unconverged 1.61 eV between the final edge states. Extrapolating the mesh, from 196 and 400 points, changes that by −0.01 eV. The DFT code's own correction for the incomplete basis, taken from two further runs on that finer mesh, one without it and one with it and with the program's own choice of bands and screening cutoff, changes those states' separation by +0.38 eV. An edge lies between the mesh's points, where the correction is interpolated. The numerical error is about ±0.25 eV, mostly from the basis. That error's share from the basis isn't measured for this crystal, but is taken as 40% of the correction, and at least 0.25 eV.", "G₀W₀ more than doubles r²SCAN's gap, so it depends more than usual on that start. In our tests on 14 such crystals (with an extrapolated basis), a start from HSE06 gave 0.1 to 1.3 eV more, with a median of 0.45. The compact d levels of Ag converge very slowly with the basis in GW, so where they form a band edge, the gap rests on the DFT code's correction for that basis, and may be off by a few tenths of an eV. Spin–orbit coupling changes r²SCAN's gap by under 0.02 eV."], "on_the_method": {"caveats": ["The compact d levels of Ag converge very slowly with the basis in GW, so where they form a band edge, the gap rests on the DFT code's correction for that basis, and may be off by a few tenths of an eV.", "An edge lies between the mesh's points, where the correction is interpolated. The numerical error is about ±0.25 eV, mostly from the basis. That error's share from the basis isn't measured for this crystal, but is taken as 40% of the correction, and at least 0.25 eV.", "G₀W₀ more than doubles r²SCAN's gap, so it depends more than usual on that start. In our tests on 14 such crystals (with an extrapolated basis), a start from HSE06 gave 0.1 to 1.3 eV more, with a median of 0.45."], "uncertainty_of_the_calculation": {"band gap": "0.25 eV"}}}, "run_times": {"this_calculation": ["G₀W₀@r²SCAN quasiparticle energies with their ground state (4 atoms, 196 k-points, 156 bands, 100 eV screening cutoff): 9 s on 4 vCPUs (AMD EPYC).", "G₀W₀@r²SCAN quasiparticle energies with their ground state (4 atoms, 400 k-points, 156 bands, 100 eV screening cutoff): 18 s on 16 vCPUs (AMD EPYC).", "G₀W₀@r²SCAN quasiparticle energies without the basis correction, with their ground state (4 atoms, 400 k-points, 156 bands, 100 eV screening cutoff): 47 s on 4 vCPUs (Intel Xeon).", "G₀W₀@r²SCAN quasiparticle energies with the basis correction, with their ground state (4 atoms, 400 k-points, 113 bands, 100 eV screening cutoff): 2.2 min on 4 vCPUs (Intel Xeon).", "r²SCAN single point with band energies, 2 runs (4 atoms, 400 k-points): 4 s (bands at 69 k-points) and 4 s (bands at 2 k-points) on 4 vCPUs (AMD EPYC).", "r²SCAN+SOC single point with band energies (4 atoms, 256 k-points, with a search for the band edges over many further k-points): 6 s on 4 vCPUs (AMD EPYC).", "Together these used 18 vCPU-minutes."]}}